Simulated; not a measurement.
{"formula": "InSbSe2", "space_group": "R-3m", "property": "orbital make-up of the electronic states", "method": {"name": "r²SCAN+rVV10, with Löwdin's projections of the states", "program": "our DFT code", "known_error": "In our tests on 61 crystals, our DFT code and VASP agreed within 0.05 eV on a centre and 1 point on a share nine times in ten, but another choice of orbitals often changes a share by 10 to 60% of itself, and typically moves a centre by 0.1 eV, or by 0.3 for an early metal's d and 0.7 for a metal's p."}, "notes": ["Our DFT code projects the states on free atoms' orbitals, made orthogonal by Löwdin's method, and our own script averages over energy, so counts and shares are approximate.", "A shell's centre is the mean energy of the middle 80% of its filled states, over all its element's atoms, and its marks are the means around their 10% and 90% points. Its count includes its share of the bonds, so a formally empty shell has one too.", "Energies are from the Fermi level, and states are counted down to −17 eV. A shell may have gaps between its marks, so its centre is a mean and needn't be a level. Weight in a distant band can pull a mark far out, and the centre too.", "Densities of states are of both spins, and are converged to about 5%, except beside narrow peaks and in dips. Those at the Fermi level are averaged over about 0.1 eV, so beside a steep edge they take in its tail.", "The rest of the states lies in shells that aren't named, such as most elements' outer s, or in no orbital, as between the atoms.", "These states are calculated without spin–orbit coupling, which would split In 5p, Sb 5p and Se 4p."], "structure": {"cell": {"a": 4.182, "c": 21.112}, "sites": [["In", "3a", 0, 0, 0], ["Sb", "3b", 0, 0, 0.5], ["Se", "6c", 0, 0, 0.2445]], "relaxed_in": "r²SCAN+rVV10", "starting_structure": "a calculated one from the Alexandria database"}, "values": {"filled_shells": {"In 5s": {"electrons_per_atom": 1.7, "centre_eV": -4.04, "lower_mark_eV": -7.0, "upper_mark_eV": -0.7}, "In 5p": {"electrons_per_atom": 1.2, "centre_eV": null, "lower_mark_eV": null, "upper_mark_eV": -1.5}, "Sb 5s": {"electrons_per_atom": 1.9, "centre_eV": -9.06, "lower_mark_eV": -12.3, "upper_mark_eV": -2.2}, "Sb 5p": {"electrons_per_atom": 2.5, "centre_eV": null, "lower_mark_eV": null, "upper_mark_eV": -1.2}, "Se 4p": {"electrons_per_atom": 4.4, "centre_eV": -3.8, "lower_mark_eV": -6.8, "upper_mark_eV": -1.6}}, "states_at_the_fermi_level_per_eV_per_atom": 0.044, "mean_states_per_eV_per_atom_in_ranges_from_the_fermi_level": {"−1.5 to 0 eV": 0.31, "−0.3 to 0 eV": 0.076, "0 to 0.3 eV": 0.065, "0 to 1.5 eV": 0.5}, "shares_at_the_fermi_level_percent": {"Sb 5p": 30, "Se 4p": 29, "In 5s": 16, "In 5p": 12, "Sb 5s": 3, "the rest": 10}, "states_at_the_fermi_level_per_eV_per_atom_of_its_element": {"In 5s": 0.027, "In 5p": 0.021, "Sb 5s": 0.005, "Sb 5p": 0.053, "Se 4p": 0.025}}, "ground_state": {"method": "r²SCAN+rVV10", "program": "our DFT code", "energy_above_hull_meV_per_atom": 162, "magnetic_order": "none"}, "notes_on_the_results": {"notes": ["Part of In 5p lies far down, among the s bands, which pull its lower mark down to −14.3 eV, and can pull its centre too, which comes out at −5.78 eV, so neither is given as a value.", "Part of Sb 5p lies far down, among the s bands, which pull its lower mark down to −10.5 eV, and can pull its centre too, which comes out at −4.46 eV, so neither is given as a value.", "Within 1.5 eV of the Fermi level the density of states, per eV and atom and averaged over about 0.1 eV, is highest (0.84) at +1.15 eV. Within 1.5 eV of the Fermi level it is lowest (0.028) at +0.05 eV."]}, "run_times": {"this_property": ["Our DFT code, r²SCAN+rVV10 single point with density of states (4 atoms, 10×10×10 k-mesh, 18×18×18 k-mesh for the density of states): 14 s on 16 vCPUs (AMD EPYC)."]}}